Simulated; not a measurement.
{"step": "SiH3Cl* → SiH3* + Cl*", "covered_by": "Ni*, 18 in the cell, or 15.6 a nm²", "face": "NiSi₂(111)", "about": "Part of a network of reactions for the thermal atomic layer deposition of NiSi2 on itself. The slab was cut from the crystal at rev-vdW-DF2's lattice (a = 5.437 Å), and is 10.9 Å thick, with its lowest 50% of atoms held and Si outermost. In rev-vdW-DF2 it had the lowest surface energy of 18 endings of 9 low-index faces that aren't polar, each in its smallest cell, at chemical potentials midway between those of the film's equilibria with its two neighbouring solids. In rev-vdW-DF2's tests of this slab with Cl, CO and an adatom, a finer k-mesh than the energies' moved an energy of adsorption by up to 0.02 eV (2.5%), a wider cell (where the site was the same) by 0.009 eV (1.1%), and more held layers by 0.01 eV (1.2%), where the percentages are of those energies' mean size.", "method": "Plane-wave PAW DFT in our DFT code. rev-vdW-DF2 made the structures and vibrations, from starts that learned potentials proposed, and r²SCAN+rVV10, optB88-vdW and RPBE are single points on those structures. optB88-vdW is close kin to rev-vdW-DF2, so their agreement shows little. RPBE has no dispersion, so it binds large fragments too weakly, to the slab and to each other. A star marks what is adsorbed. Energies are electronic, with no zero-point energy unless they say so. PET-MAD ran with D3 dispersion. The slab is Ni36Si72, with its lowest 54 atoms held, in a cell of 1.15 nm² by 30 Å, with a dipole correction. Its k-mesh is 2×2 shifted for structures and 3×3 shifted for energies, which are extrapolated from a Gaussian smearing of 0.2 eV. Each energy had a search for lower electronic states. rev-vdW-DF2's also tested for a magnet, and the other methods have spin only where it found one. But r²SCAN+rVV10, which favours magnets, was tried with spin on this layer in any case. In a bond or a structure the slab's atoms are marked (s) and the layer's (l), and z is from the slab's highest atom under the layer alone. Atoms count as bonded within 1.22 times the sum of their covalent radii plus 0.1 Å, and hollows of different stacking aren't told apart. Wavenumbers are with the slab held still, so by the reduced mass the stretch of a bond to one of its atoms is too low, by up to about half where that atom is much the lighter. The layer is held still too, so the stretch of a heavy atom's bond to one of its light atoms can be several times too low. The layer serves as the surface. Its atoms stay near their places in the lowest arrangement found in which all touch the slab, and none of the slab's moves by over about 1.8 Å. Each energy is taken against that layer alone. Whatever the equation names is added to the whole layer. Whether such a layer would form, or last at a process's temperature, isn't tested here. Each reactant and product is at its lowest found, in a cell of its own with the whole layer.", "the_layer_alone_in_rev-vdW-DF2": {"copies_by_their_bonds": {"Ni to 3 Ni and 4 Si": 9, "Ni to 1 Ni and 3 Si": 9}, "contacts_of_bonding_length_between_copies": {"Ni–Ni": 27}, "it_rebuilds_the_face": "It moves atoms of the slab by up to about 1.4 Å."}, "search": "The learned potential PET-MAD began 18 scans and 40 guesses with the bonds half made, and refined the lowest. DFT tried 2 of its lowest paths, and a lower one may exist. Moves between sites are taken to be faster than the step.", "known_errors": ["Against 15 barriers of small molecules on Ru, Rh, Ir and NiAl, derived from measurements (three are those of functionals that match molecular beams, one of them RPBE), the mean absolute error was 0.41 eV (46% of the mean size) in rev-vdW-DF2, 0.50 (55%) in r²SCAN+rVV10, 0.35 (39%) in optB88-vdW and 0.16 (18%) in RPBE. On average rev-vdW-DF2 put the 7 from the gas 0.56 eV (77%) too low, the 5 splittings on the surface 0.29 eV (31%) too low and the 3 recombinations 0.28 eV (22%) too high. In rev-vdW-DF2, 29 differences between them of over 0.2 eV (0.87 on average) were 58% off, and 86% had the right sign. So rev-vdW-DF2 missed our pass mark (0.2 eV and 25%, with differences under 50% off and 85% right in sign). RPBE met it. Trends between faces are barely tested. No measured case had a halogen, a precursor or a large ligand, or was on Mo or a silicide.", "That check is of clean faces. Among spectators only two values were checked, water's binding among O on Ru and CO's barrier to burning among O on Rh (with 0.44 of a layer, against the measured 0.5), and the mean absolute error was 0.18 eV (20% of the mean size) in rev-vdW-DF2, 0.33 (37%) in r²SCAN+rVV10, 0.18 (21%) in optB88-vdW and 0.27 (30%) in RPBE. These are too few for a pass.", "A lower arrangement may exist. A fragment that is no step's reactant has seldom had such a start.", "Of 161 random states and tops on covered faces, a search twice as long from another seed found one lower by over 0.1 eV for 29 (18%), by 1.12 eV at most, and only a higher one for 25. It found one for 1 of the 2 that had none.", "In 14 random cases with no spin in the narrower cells, VASP's r²SCAN+rVV10 gave the saddles' heights over their two ends within 0.008 eV of this program's on average (1.0% of their mean size), and 0.04 eV at worst."], "outcome": "The top is a saddle that was converged on DFT's forces, with a negative curvature along its mode. DFT relaxations from its two sides gave the structures before and after it. Those could stop at 0.05 eV/Å, so either may be a shelf and no true minimum.", "top_above_the_reactants_eV": {"covered": {"rev-vdW-DF2": 0.33, "r²SCAN+rVV10": 0.31, "optB88-vdW": 0.37, "RPBE": 0.36, "range": "0.06 eV, 18% of their mean size (0.06 eV without RPBE)"}, "clean": {"rev-vdW-DF2": 0.55, "r²SCAN+rVV10": 0.61, "optB88-vdW": 0.62, "RPBE": 0.76}}, "top_above_the_free_molecule_eV": {"covered": {"rev-vdW-DF2": -1.47, "r²SCAN+rVV10": -1.87, "optB88-vdW": -1.24, "RPBE": -0.53, "range": "1.34 eV, 105% of their mean size (0.63 eV without RPBE)", "signs": "agree"}, "clean": {"rev-vdW-DF2": 0.26, "r²SCAN+rVV10": 0.31, "optB88-vdW": 0.25, "RPBE": 0.91}}, "top_above_the_products_eV": {"covered": {"rev-vdW-DF2": 0.5, "r²SCAN+rVV10": 0.55, "optB88-vdW": 0.43, "RPBE": 0.53, "range": "0.12 eV, 24% of their mean size (0.12 eV without RPBE)"}, "clean": {"rev-vdW-DF2": 1.44, "r²SCAN+rVV10": 1.68, "optB88-vdW": 1.5, "RPBE": 1.53}}, "reaction_energy_eV": {"covered": {"rev-vdW-DF2": -0.17, "r²SCAN+rVV10": -0.24, "optB88-vdW": -0.07, "RPBE": -0.17, "range": "0.17 eV, 105% of their mean size (0.17 eV without RPBE)", "signs": "agree"}, "clean": {"rev-vdW-DF2": -0.89, "r²SCAN+rVV10": -1.07, "optB88-vdW": -0.88, "RPBE": -0.76}}, "rise_of_the_top_from_the_clean_face_eV": {"rev-vdW-DF2": -1.73, "r²SCAN+rVV10": -2.18, "optB88-vdW": -1.49, "RPBE": -1.44, "range": "0.74 eV, 43% of their mean size (0.69 eV without RPBE)", "signs": "agree"}, "rates": {"about": "By transition-state theory, at kT/h over the highest in free energy of the top and the two sides, with no tunnelling, diffusion or count of equivalent paths. Where two fragments meet, a constant is per site, and is to be multiplied by both coverages. The adsorbate's atoms vibrate harmonically on a rigid slab, with imaginary modes and those under 50 cm⁻¹ raised to that, which understates the entropy of what is loosely bound. They leave out the layer's own vibrations and the entropy of its arrangements.", "°C": [200, 300, 400], "forward": {"rev-vdW-DF2_zero_point_change_to_the_top_eV": -0.02, "rev-vdW-DF2_prefactor_over_the_top_at_300_°C_per_s": "5.2e+12", "log10_rate_constant_per_s": {"rev-vdW-DF2": [9.4, 10.0, 10.4], "r²SCAN+rVV10": [9.5, 10.1, 10.5], "optB88-vdW": [9.0, 9.6, 10.1], "RPBE": [9.0, 9.7, 10.1], "range": [0.5, 0.5, 0.4], "range_without_RPBE": [0.5, 0.5, 0.4]}}, "backward": {"rev-vdW-DF2_zero_point_change_to_the_top_eV": 0.0, "rev-vdW-DF2_prefactor_over_the_top_at_300_°C_per_s": "7.3e+12", "log10_rate_constant_per_s": {"rev-vdW-DF2": [7.5, 8.5, 9.1], "r²SCAN+rVV10": [6.9, 8.0, 8.7], "optB88-vdW": [8.2, 9.0, 9.6], "RPBE": [7.1, 8.2, 8.9], "range": [1.3, 1.0, 0.9], "range_without_RPBE": [1.3, 1.0, 0.9]}}, "from_the_gas": {"about": "Of an ideal gas that is trapped at every collision, and then either leaves or takes this step, on 15 sites a nm².", "collisions_per_site_and_s_at_10_Pa": [9900.0, 9000.0, 8300.0], "log10_chance_per_collision": {"rev-vdW-DF2": [0.0, 0.0, 0.0], "r²SCAN+rVV10": [0.0, 0.0, 0.0], "optB88-vdW": [0.0, 0.0, 0.0], "RPBE": [0.0, -0.1, -0.3], "range": [0.0, 0.1, 0.3], "range_without_RPBE": [0.0, 0.0, 0.0]}}}, "in_rev-vdW-DF2": {"apart": {"SiH3Cl*": "Si to 2 Ni and 1 Si; H to 1 Ni (×2); Cl to 1 Ni", "Cl*": "Cl to 2 Ni", "SiH3*": "Si to 4 Ni and 3 Si; H to 1 Ni (×3)"}, "along_the_path": {"before": {"eV_against_the_top_on_the_structures_mesh": -0.32, "parting_Si1–Cl5_Å": 2.2, "bonded": "Si to 2 Ni and 1 Si; H to 1 Ni (×2); Cl to 1 Ni"}, "top": {"eV_against_the_top_on_the_structures_mesh": 0.0, "parting_Si1–Cl5_Å": 2.84, "bonded": "Si to 3 Ni and 1 Si; H to 1 Ni (×2); Cl to 1 Ni"}, "after": {"eV_against_the_top_on_the_structures_mesh": -0.44, "parting_Si1–Cl5_Å": 4.43, "bonded": "Si to 4 Ni and 1 Si; H to 1 Ni (×3); Cl to 1 Ni"}}, "at_the_top": {"bonds_to_the_slab_Å": {"Si1–Ni(l)": [2.26, 2.26, 2.58], "Si1–Si(s)": [2.8], "H2–Ni(l)": [1.56], "H4–Ni(l)": [1.56], "Cl5–Ni(l)": [2.2]}, "own_bonds_Å": {"Si1–H2": 1.72, "Si1–H3": 1.49, "Si1–H4": 1.72}, "bader_charge_e": -0.23, "bader_charges_e": {"Si1": 1.74, "H2": -0.4, "H3": -0.63, "H4": -0.4, "Cl5": -0.55}, "work_function_eV": {"the_layer_alone": 4.96, "with_it": 5.25}, "wavenumbers_cm-1": "182i 78 103 234 238 278 427 443 493 738 994 1017 1649 1655 2142", "structure_Å": "Si1 0.00 0.00 1.86; H2 -0.31 1.67 2.10; H3 -0.80 -0.46 3.03; H4 1.29 -1.11 2.10; Cl5 2.35 1.35 2.70; Si(s) 1.26 0.73 -0.53; Ni(l) -0.75 -0.43 -0.57; Ni(l) 1.20 -1.44 0.58; Ni(l) -0.64 1.76 0.58; Ni(l) 3.07 1.77 0.66"}}, "notes": ["SiH3Cl* is bound differently on the clean face (no bond to the slab), so the two faces' values are of unlike states."], "run_times": ["a search for a fragment's layers with the learned potential PET-MAD (135 atoms): 3,081 s on 16 vCPUs (AMD EPYC).", "anneals by molecular dynamics, and relaxations with a learned potential, and not DFT (126 atoms): 50 s on one shared H100.", "relaxations with a learned potential, and not DFT (126 atoms): 1 s on one shared H100.", "rev-vdW-DF2 relaxation of a slab in our DFT code, 3 runs (126 atoms): 83 to 209 s each on 16 vCPUs (AMD EPYC).", "rev-vdW-DF2 single point on a slab in our DFT code, with a search for lower electronic states, 4 runs (126 to 131 atoms): 41 to 895 s each on 16 vCPUs (AMD EPYC, Intel Xeon).", "a search for a fragment's poses with the learned potential PET-MAD (131 atoms): 801 s on 16 vCPUs (Intel Xeon).", "a search for a step's saddles with the learned potential PET-MAD (131 atoms): 2,042 s on 16 vCPUs (Intel Xeon).", "rev-vdW-DF2 search for a saddle and its ends in our DFT code, with the learned potential PET-MAD choosing the steps (131 atoms): 882 s on 16 vCPUs (AMD EPYC).", "r²SCAN+rVV10 single point on a slab in our DFT code, with a search for lower electronic states, 2 runs (126 to 131 atoms): 346 to 452 s each on 16 vCPUs (AMD EPYC, Intel Xeon).", "optB88-vdW single point on a slab in our DFT code, with a search for lower electronic states, 2 runs (126 to 131 atoms): 59 to 110 s each on 16 vCPUs (AMD EPYC, Intel Xeon).", "RPBE single point on a slab in our DFT code, with a search for lower electronic states, 2 runs (126 to 131 atoms): 60 to 221 s each on 16 vCPUs (AMD EPYC, Intel Xeon).", "r²SCAN+rVV10 single point on a slab in our DFT code, with a search for lower electronic states, 2 runs (126 to 131 atoms): 729 to 1,090 s each on 32 vCPUs (Intel Xeon).", "rev-vdW-DF2 force constants of an adsorbate by finite differences in our DFT code (131 atoms): 1,044 s on 16 vCPUs (Intel Xeon)."]}